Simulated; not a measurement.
{"formula": "CoPt3", "space_group": "Pm-3m", "property": "the elastic constants, and the bulk, shear and Young's moduli, in a hybrid", "method": {"name": "small strains in a hybrid, starting from the crystal as relaxed in PBE0", "program": "dft", "run_in": "PBE0", "in_general": "The crystal is strained slightly along each independent direction, in the hybrid that relaxed it and its own magnetic order. Each cell's atoms are relaxed on a coarse k-mesh, and r²SCAN's change of stress on a fine one corrects for that, except in a magnetic or correlated insulator, or where a strain nearly closes r²SCAN's gap. The moduli are Hill's means at 0 K. The DFT code relaxes the crystal and each strained cell's atoms, and gives the stresses. Our own scripts combine them and fit the constants.", "caveats": ["The DFT code strained the relaxed crystal in PBE0. Its largest moment is 2.51 μB. Its stresses are corrected for a coarse k-mesh by runs of r²SCAN.", "Those differ slightly, which adds to the error of any difference between the runs, and can by itself fail a check."]}, "caution": "Some of these results are doubtful; see the notes after them.", "structure": {"cell": {"a": 3.886}, "sites": [["Co", "1a", 0, 0, 0], ["Pt", "3c", 0, 0.5, 0.5]], "relaxed_in": "PBE0", "starting_structure": "a measured one from the Crystallography Open Database"}, "values": {"bulk_modulus_in_GPa": 225, "shear_modulus_in_GPa": 82, "Young's_modulus_in_GPa": 220}, "notes_on_the_results": {"notes": ["The DFT code strained the relaxed crystal in PBE0. Its largest moment is 2.51 μB. Its stresses are corrected for a coarse k-mesh by runs of r²SCAN. r²SCAN has next to no gap there, so that correction is rough. With unscreened exchange a metal's shear constants may be further off. HSE06 is poor for d metals. In a magnetic alloy or element, PBE0 has several states of the d orbitals, and one of lower symmetry may lie below this one. In our tests in HSE06 one did in four of eight such metals, by 0.04 to 0.21 eV per atom.", "Elastic constants in GPa (atoms relaxed under strains of about 2%): C₁₁ = 282, C₁₂ = 197, C₄₄ = 127.", "A polycrystal, by Hill's mean: bulk modulus 225 GPa, shear modulus 82.2 GPa, Young's modulus 220 GPa, Poisson's ratio 0.34.", "With 686 k-points on the coarse mesh in place of 500, the bulk and shear moduli are 226 and 82.3 GPa, and single strains' stiffnesses move by up to 5%.", "Held at the hybrid's lattice and not its own, and with its atoms relaxed, r²SCAN gives a bulk modulus of 229 GPa and a shear modulus of 91.5 GPa."], "on_the_method": {"caveats": ["With 686 k-points on the coarse mesh in place of 500, the bulk and shear moduli are 226 and 82.3 GPa, and single strains' stiffnesses move by up to 5%.", "r²SCAN has next to no gap there, so that correction is rough. With unscreened exchange a metal's shear constants may be further off. HSE06 is poor for d metals. In a magnetic alloy or element, PBE0 has several states of the d orbitals, and one of lower symmetry may lie below this one. In our tests in HSE06 one did in four of eight such metals, by 0.04 to 0.21 eV per atom."]}}, "run_times": {"this_calculation": ["r²SCAN relaxation in a fixed cell for the elastic constants, 3 runs (4 atoms, 19×19×19 k-mesh, spin-polarised, 1 step): 22 to 84 s each on 16 vCPUs, summing to 2.8 min.", "PBE0 relaxation in a fixed cell for the elastic constants, 3 runs (4 atoms, 500 k-points, spin-polarised, 1 step): 62 s to 4.3 min each on 16 vCPUs (AMD EPYC), summing to 9.3 min.", "r²SCAN single point for the elastic constants, 5 runs (4 atoms, spin-polarised): from 8 s (500 k-points) to 19 s (686 k-points) on 4 vCPUs (Intel Xeon), summing to 76 s.", "r²SCAN single point for the elastic constants (4 atoms, 19×19×19 k-mesh, spin-polarised): 65 s on 4 vCPUs (Intel Xeon).", "r²SCAN single point for the elastic constants, 2 runs (4 atoms, 19×19×19 k-mesh, spin-polarised): 48 to 87 s each on 16 vCPUs.", "PBE0 single point for the elastic constants, 2 runs (4 atoms, 686 k-points, spin-polarised): 4.8 to 6.9 min each on 16 vCPUs.", "Together these used 7.1 vCPU-hours."]}}